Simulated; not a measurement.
{"material": "amorphous SiO₂/largely crystalline HfO₂ with an oxide layer of 50% In and 50% Li", "family": "dipole layers between amorphous silica and largely crystalline hafnia", "design": {"dopant": "Li", "codopant": "In", "share": 50}, "added_cations_1e14_per_cm2": {"In": 3.63, "Li": 3.63}, "method": "Learned potentials made this structure. NEP89 quenched the two films, and PET-MAD relaxed them, and then, with every mass set to 25 u, melted the middle of the stack at 5000 K, held it at 3200 K for 4.5 ps, cooled it to 1400 K in 9 ps and then to 100 K, and relaxed it. r²SCAN at 500 eV (PAW, Γ point, dipole correction) then relaxed it for up to 12 steps, towards 0.12 eV/Å. Atoms tagged 0 stayed where the potentials put them, and those tagged 2 moved as one body. The undoped stacks' and crystalline oxides' values were calculated beforehand in the DFT code, with the same PAW files. A threshold shift is the vacuum step of a blank, which is the same stack with a layer of HfO₂, less this stack's.", "check_against_measurements": "This method missed its check: for six elements, differences between mean shifts were 0.32 V off, where 0.25 was allowed and predicting no change gives 0.44. That supports a large change's direction, and not its size. The other quantities are unchecked. No measured shift was compared for In. No measured shift was compared for Li.", "limits": "There is no silicon channel, gate metal or fixed charge, and the layer was put at the interface by hand. The potentials have no explicit long-range electrostatics. PET-MAD's energies favour large dipoles more than r²SCAN's do, so it probably exaggerates differences between layers. The slab's free faces can set its gap. The melt's height is fixed by an assumed volume for each oxide, which the added thickness mostly repeats.", "note": "This is one small glass. Its step scatters from glass to glass by 0.6 to 1.2 V, depending on the layer, so only the mean of many is a prediction. A state's shares are as the DFT code divides it among the atoms, and another division would give other shares.", "zero_of_the_shifts": "The blank only adds HfO₂ to HfO₂, which should shift nothing, yet its vacuum step lies 0.26 ± 0.05 V from that of the stack with no layer, for an unknown cause. So the zero of these shifts is unsure by about that much, and those from the blank were mostly more negative than the measured ones.", "threshold_shift_of_all_cells_V": {"mean": -0.662, "standard_error": 0.074, "cells": 127, "mean_from_the_stack_with_no_layer": -0.394}, "r2SCAN": {"vacuum_step_hafnia_less_silica_eV": 0.108, "slab_gap_eV": 3.136, "highest_filled_state_shares": {"O": 0.96, "Si": 0.0, "Hf": 0.04, "Li": 0.0, "In": 0.0}, "lowest_empty_state_shares": {"O": 0.56, "Si": 0.04, "Hf": 0.06, "Li": 0.02, "In": 0.32}, "threshold_shift_V": -1.726, "largest_force_left_eV_per_angstrom": 0.08, "dopants": {"In": {"effective_coordination_number": 4.74, "oxygen_bond_angstrom": 2.15, "share_of_its_oxygens_on_Si": 0.41, "share_of_its_oxygens_on_Hf": 0.65}, "Li": {"effective_coordination_number": 3.8, "oxygen_bond_angstrom": 2.001, "share_of_its_oxygens_on_Si": 0.93, "share_of_its_oxygens_on_Hf": 0.2}}, "Si_O_Si_bridges": 43, "oxygens_on_one_Si": 10, "O_O_bonds": 0}, "structure_from_the_learned_potentials": {"cell_angstrom": [10.5, 10.5, 28.0], "elements": "O O O O Si O Si O O O O O Si O O Si Si Si O Si Si O O O Si O Si O O Si O O O Si O O O O O Si Si O O Si O O O O O Si Si O O O O O O Si Si O Si O O O Si Si O O Si O O Si O O Hf Hf O O O O O O O O O Hf Hf O Hf O Hf Hf Hf Hf O O Hf O Hf O O O O O O O O Hf Hf O Hf Hf Hf O O O Hf O O O O O O Hf O Hf O O O O O O Hf Hf O O O Hf O O O O Hf Hf Li O O In O In Li In Li O Li O In O O O", "tags": "1011000011011110101110010000111011011111000100010111010000001110010100101121121211222112121112222122121112122222112222212112111112122121111222121111111111111111", "positions_angstrom": [[4.362, 8.31, 10.045], [8.443, 6.073, 7.843], [6.412, 7.577, 11.467], [7.182, 0.402, 13.943], [9.724, 2.888, 8.324], [2.887, 0.908, 8.029], [4.263, 3.494, 6.997], [10.034, 6.24, 5.833], [0.807, 8.844, 10.18], [1.476, 2.748, 14.709], [4.219, 4.968, 6.33], [10.133, 6.538, 10.225], [3.333, 1.873, 9.26], [4.907, 5.76, 10.358], [3.56, 4.638, 14.78], [7.697, 0.242, 5.854], [1.892, 2.377, 11.809], [8.454, 5.959, 6.21], [4.987, 2.283, 12.288], [2.139, 4.131, 14.188], [6.408, 5.994, 11.033], [3.634, 6.554, 8.192], [2.22, 6.694, 6.027], [0.267, 2.376, 11.944], [1.938, 1.7, 6.942], [7.77, 4.581, 5.62], [6.352, 8.117, 6.114], [4.83, 7.526, 5.969], [7.725, 5.589, 10.184], [8.769, 0.323, 13.83], [6.331, 4.832, 12.195], [3.028, 2.708, 6.241], [8.916, 8.84, 9.033], [9.103, 5.682, 9.292], [8.655, 2.882, 7.137], [9.362, 1.92, 9.676], [8.507, 4.569, 13.663], [2.175, 2.492, 10.218], [4.34, 0.993, 10.125], [9.347, 1.832, 11.324], [7.491, 9.409, 8.497], [9.236, 10.458, 5.41], [0.541, 7.594, 7.928], [4.339, 0.94, 11.772], [6.641, 9.567, 5.382], [3.904, 3.24, 8.589], [10.012, 4.357, 8.959], [6.649, 9.701, 9.861], [6.643, 8.289, 7.696], [3.784, 6.831, 9.761], [7.37, 3.71, 12.895], [2.711, 1.016, 12.26], [7.672, 0.173, 7.488], [0.683, 7.614, 12.447], [0.144, 10.117, 7.695], [0.609, 8.67, 5.527], [5.844, 3.1, 6.826], [0.024, 8.908, 8.776], [0.727, 7.261, 6.328], [7.322, 1.73, 5.302], [0.912, 7.326, 10.891], [2.489, 3.718, 12.559], [2.349, 6.648, 10.511], [1.306, 0.767, 5.77], [0.179, 10.134, 6.065], [5.628, 8.93, 10.865], [0.671, 2.4, 7.743], [8.084, 2.734, 11.823], [3.73, 6.478, 6.594], [7.495, 7.1, 5.568], [5.05, 9.959, 11.995], [7.357, 3.101, 6.208], [2.879, 7.166, 15.713], [3.144, 3.733, 17.228], [7.576, 7.213, 22.27], [3.875, 1.873, 17.312], [10.484, 9.023, 19.088], [8.724, 1.963, 22.698], [0.981, 5.259, 14.303], [9.05, 3.714, 20.885], [0.082, 3.719, 17.216], [10.499, 5.558, 19.059], [3.473, 5.459, 22.695], [1.076, 3.71, 20.692], [1.037, 8.962, 22.651], [1.155, 0.232, 18.554], [9.095, 1.997, 17.423], [8.725, 8.961, 22.698], [6.513, 3.861, 18.414], [6.324, 3.715, 20.685], [6.147, 1.35, 15.385], [3.434, 9.036, 16.528], [1.146, 7.356, 18.617], [7.576, 3.713, 22.271], [3.479, 8.966, 22.694], [6.283, 8.964, 22.639], [4.915, 8.965, 21.165], [2.414, 5.804, 18.24], [10.167, 8.964, 21.176], [3.478, 1.964, 22.694], [7.738, 5.618, 18.6], [3.795, 3.713, 20.877], [5.779, 2.696, 16.872], [8.332, 6.616, 15.995], [5.348, 9.005, 19.151], [3.8, 7.214, 20.885], [2.43, 8.876, 18.219], [4.915, 1.965, 21.164], [7.579, 0.212, 22.271], [1.034, 1.965, 22.653], [10.167, 1.964, 21.177], [2.329, 3.712, 22.275], [6.453, 0.15, 18.49], [8.149, 3.797, 16.815], [9.048, 7.216, 20.88], [6.279, 5.464, 22.642], [2.329, 7.213, 22.276], [6.326, 7.212, 20.683], [1.078, 7.216, 20.691], [4.766, 7.541, 17.139], [3.799, 0.216, 20.878], [4.225, 1.58, 15.16], [2.327, 1.963, 18.791], [2.334, 0.213, 22.276], [2.447, 0.444, 16.834], [6.223, 7.226, 18.509], [5.805, 5.239, 16.673], [10.307, 1.794, 19.037], [7.66, 0.627, 16.725], [1.031, 5.468, 22.643], [9.36, 9.377, 14.37], [8.721, 5.466, 22.694], [4.912, 5.463, 21.167], [3.83, 5.635, 16.684], [6.283, 1.966, 22.638], [7.566, 8.76, 17.97], [7.657, 2.088, 18.796], [1.552, 3.854, 18.568], [10.317, 0.249, 16.937], [9.052, 0.213, 20.885], [1.077, 0.212, 20.696], [6.326, 0.212, 20.685], [9.323, 5.47, 17.378], [10.163, 5.466, 21.17], [9.9, 8.993, 12.474], [0.063, 7.272, 16.878], [9.601, 1.514, 14.575], [1.213, 7.332, 14.503], [5.1, 10.439, 16.89], [1.103, 0.744, 15.147], [10.104, 3.486, 14.242], [9.009, 8.845, 16.486], [4.462, 3.985, 11.624], [6.524, 3.148, 14.2], [4.526, 3.04, 14.006], [1.887, 9.313, 14.948], [7.224, 5.014, 15.269], [5.054, 1.759, 19.023], [9.176, 0.381, 12.145], [5.148, 5.403, 19.043]]}, "structure_after_r2SCAN": {"cell_angstrom": [10.5, 10.5, 28.0], "elements": "O O O O Si O Si O O O O O Si O O Si Si Si O Si Si O O O Si O Si O O Si O O O Si O O O O O Si Si O O Si O O O O O Si Si O O O O O O Si Si O Si O O O Si Si O O Si O O Si O O Hf Hf O O O O O O O O O Hf Hf O Hf O Hf Hf Hf Hf O O Hf O Hf O O O O O O O O Hf Hf O Hf Hf Hf O O O Hf O O O O O O Hf O Hf O O O O O O Hf Hf O O O Hf O O O O Hf Hf Li O O In O In Li In Li O Li O In O O O", "tags": "1011000011011110101110010000111011011111000100010111010000001110010100101121121211222112121112222122121112122222112222212112111112122121111222121111111111111111", "positions_angstrom": [[4.368, 8.358, 10.036], [8.443, 6.073, 7.843], [6.402, 7.643, 11.48], [7.471, 0.391, 13.721], [9.724, 2.888, 8.324], [2.887, 0.908, 8.029], [4.263, 3.494, 6.997], [10.034, 6.24, 5.833], [0.813, 8.851, 10.174], [1.748, 2.82, 14.382], [4.219, 4.968, 6.33], [10.176, 6.538, 10.206], [3.335, 1.868, 9.253], [4.949, 5.816, 10.328], [3.832, 4.743, 14.487], [7.697, 0.242, 5.854], [1.936, 2.524, 11.762], [8.454, 5.959, 6.21], [5.05, 2.38, 12.167], [2.379, 4.261, 13.975], [6.435, 6.073, 11.015], [3.634, 6.554, 8.192], [2.22, 6.694, 6.027], [0.305, 2.625, 11.873], [1.938, 1.7, 6.942], [7.77, 4.581, 5.62], [6.352, 8.117, 6.114], [4.83, 7.526, 5.969], [7.749, 5.678, 10.168], [9.062, 0.413, 13.698], [6.395, 4.893, 12.145], [3.028, 2.708, 6.241], [8.914, 8.829, 9.018], [9.126, 5.698, 9.289], [8.655, 2.882, 7.137], [9.438, 1.872, 9.599], [8.738, 4.666, 13.299], [2.139, 2.451, 10.157], [4.326, 0.984, 10.12], [9.467, 1.915, 11.231], [7.491, 9.409, 8.497], [9.236, 10.458, 5.41], [0.541, 7.594, 7.928], [4.361, 1.022, 11.77], [6.641, 9.567, 5.382], [3.904, 3.24, 8.589], [10.012, 4.357, 8.959], [6.65, 9.734, 9.85], [6.643, 8.289, 7.696], [3.812, 6.869, 9.75], [7.53, 3.774, 12.693], [2.732, 1.151, 12.27], [7.672, 0.173, 7.488], [0.788, 7.619, 12.423], [0.144, 10.117, 7.695], [0.609, 8.67, 5.527], [5.844, 3.1, 6.826], [0.024, 8.908, 8.776], [0.727, 7.261, 6.328], [7.322, 1.73, 5.302], [0.952, 7.319, 10.875], [2.603, 3.924, 12.305], [2.381, 6.658, 10.474], [1.306, 0.767, 5.77], [0.179, 10.134, 6.065], [5.623, 8.993, 10.873], [0.671, 2.4, 7.743], [8.13, 2.757, 11.599], [3.73, 6.478, 6.594], [7.495, 7.1, 5.568], [5.05, 10.023, 12.006], [7.357, 3.101, 6.208], [3.235, 7.266, 15.447], [3.506, 3.836, 16.926], [7.976, 7.329, 21.962], [4.228, 1.983, 17.064], [10.864, 9.126, 18.763], [9.124, 2.08, 22.39], [1.204, 5.338, 14.21], [9.45, 3.831, 20.577], [0.469, 3.822, 16.918], [10.88, 5.689, 18.734], [3.873, 5.576, 22.387], [1.476, 3.827, 20.384], [1.437, 9.079, 22.342], [1.537, 0.349, 18.268], [9.48, 2.115, 17.089], [9.125, 9.078, 22.39], [6.897, 3.963, 18.094], [6.724, 3.832, 20.377], [6.455, 1.388, 15.148], [3.819, 9.141, 16.224], [1.557, 7.467, 18.33], [7.976, 3.829, 21.963], [3.879, 9.083, 22.386], [6.683, 9.081, 22.331], [5.315, 9.082, 20.856], [2.806, 5.91, 17.963], [10.567, 9.08, 20.868], [3.878, 2.08, 22.386], [8.118, 5.733, 18.264], [4.195, 3.829, 20.569], [6.136, 2.767, 16.595], [8.754, 6.752, 15.684], [5.714, 9.12, 18.842], [4.2, 7.33, 20.577], [2.826, 8.976, 17.923], [5.315, 2.081, 20.856], [7.979, 0.328, 21.963], [1.434, 2.081, 22.344], [10.567, 2.08, 20.869], [2.729, 3.828, 21.967], [6.829, 0.252, 18.214], [8.531, 3.917, 16.471], [9.448, 7.333, 20.572], [6.679, 5.58, 22.334], [2.729, 7.329, 21.967], [6.726, 7.328, 20.375], [1.478, 7.332, 20.383], [5.165, 7.648, 16.822], [4.199, 0.332, 20.57], [4.529, 1.626, 14.908], [2.717, 2.084, 18.532], [2.734, 0.329, 21.968], [2.817, 0.55, 16.577], [6.601, 7.346, 18.226], [6.161, 5.309, 16.329], [10.697, 1.906, 18.712], [8.036, 0.691, 16.467], [1.431, 5.584, 22.335], [9.733, 9.503, 14.198], [9.121, 5.582, 22.386], [5.312, 5.579, 20.858], [4.205, 5.75, 16.406], [6.683, 2.082, 22.33], [7.956, 8.855, 17.734], [8.061, 2.238, 18.473], [1.928, 3.963, 18.274], [10.705, 0.346, 16.646], [9.452, 0.329, 20.577], [1.477, 0.328, 20.387], [6.726, 0.329, 20.377], [9.706, 5.569, 17.066], [10.563, 5.583, 20.862], [10.291, 9.19, 12.343], [0.484, 7.408, 16.546], [9.835, 1.645, 14.431], [1.421, 7.421, 14.454], [5.476, 10.529, 16.618], [1.487, 0.826, 14.875], [10.345, 3.579, 13.926], [9.416, 9.006, 16.3], [4.51, 4.091, 11.578], [6.818, 3.175, 14.017], [4.835, 3.169, 13.914], [2.256, 9.409, 14.693], [7.603, 5.198, 14.964], [5.449, 1.862, 18.739], [9.455, 0.468, 12.017], [5.532, 5.518, 18.713]]}, "run_times": ["melt and quench of 2 cells with the learned potential PET-MAD, 64 runs (160 atoms): 4,083 to 8,524 s each on 4 vCPUs (AMD EPYC).", "r²SCAN relaxation, 127 runs (160 atoms): 105 to 904 s each on 16 vCPUs (AMD EPYC, Intel Xeon).", "HSE06 single point, 4 runs (160 atoms): 442 to 1,433 s each on 16 vCPUs (AMD EPYC, Intel Xeon)."]}